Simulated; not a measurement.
{"what": "One He atom of 25 eV hits bare W(100), along the normal, as an ion from a plasma would", "aimed_at": "point 9 of an evenly scattered sequence", "series": "Other records change one of the energy, the projectile, the angle, the aim and the surface.", "method": "Born–Oppenheimer dynamics on r²SCAN forces from plane-wave PAW DFT in VASP, at a cutoff of 400 eV, with the PAW files W_sv_GW and He_GW, one k-point off Γ, Gaussian smearing of 0.2 eV and no dipole correction. Our script moved the atoms by velocity Verlet, with a varying time step. The slab was relaxed in r²SCAN, to forces of 0.04 eV/Å, and starts at rest, with no thermal or zero-point motion. The He arrives as a neutral atom with 25 eV far from the surface, and stands for an ion that has been neutralised on its way in. The atoms at the slab's back are on weak springs, with friction and a mass of at least 16 daltons, so that they take up the shock as a deep solid would. Atoms over 3.6 Å to the side of the first contact have a weaker friction, which takes up what would have spread sideways, unless the projectile has touched them or they're off their sites. Spin-polarised states are tried as atoms come loose, but only for H and for those with two or more unpaired electrons when free, and not always for fast ones, which can be taken out from 1 Å beyond a bond's length. If a trial's state is lower, and the atom or group that gains the moment is loose, that gets the difference back as motion, having been pulled back by too high a state. Otherwise the difference is lost. Whatever comes clear of the slab is taken out of the cell, and its energy is corrected for the rest of its way by calculating it and the slab apart. The run ends 60 fs after the last atom had 1 eV or was on its way out, or at a limit of time or steps. It goes on for up to 510 fs after the hardest collision while a halogen, or a projectile heavier than He, is driven in and most of the energy is potential, since it may then rebound. If a bond has changed, an atom other than H is over 2 Å from its place, or the slab has gained or lost an atom, it's then relaxed with its back held, which is a sudden quench.", "surface": "The slab was cut from the bulk crystal, with 7 atomic layers. The lowest 2 are held at the bulk's places. The cell is narrower than the usual one, in which the electrons converged too slowly. That should matter little, since He of this energy hardly moves W. For this impact it was thickened by 1.6 Å of its crystal. The cell is W₆₄, over 80 Å², and 11.1 Å thick. Here only 8 atoms count as its back, and the rest are free. In r²SCAN its top layer relaxed into the c(2×2) zigzag, with its atoms 0.28 Å to either side of their ideal places.", "known_errors": "This is one trajectory, and no yield or mean. The first collision changes smoothly with the aim and the energy, but what leaves and what damage stays can change wholly with a shift of a few tenths of an Å, as a real surface's vibrations would bring. The surface is undamaged, where one under a plasma is soon disordered. The electrons stay in their ground state, so an ion's neutralisation energy and any heating of the electrons are left out. Along the part of its path that lies no more than 1 Å outside the slab, Lindhard and Scharff's formula puts the projectile's loss to them at 2.8 eV (11% of its energy), which is only a rough guide for so slow an atom. The usual cells' sizes and frictions were tested with the learned potential NEP89 and a ZBL repulsion, on 780 impacts of Ar at 25 to 75 eV on 13 surfaces, against cells of about 800 to 1,500 atoms, which for the amorphous ones were wider but no deeper. The projectile's fate was the same in 97%, and the energy that it kept differed by a mean 0.4% of the impact's. Where either cell lost an atom off its top, both lost as many in about 70%. The counts of broken bonds differed by 28% of their mean. In r²SCAN this method passed our check against measured scattering and trapping of noble gases on Pt and W, which doesn't test damage or sputtering. For Xe of 4 to 14 eV on Pt(111), the 89 of 96 trajectories that left at the measured angles lost a mean 47% of their energy, against 53% measured at 800 K (Rettner, Barker and Bethune, Phys. Rev. Lett. 67, 2183 (1991), read off a later replot). Their mean error was 11% of the loss, and 34% of its larger changes, of which 94% had the right sign. That met the mark that we had set beforehand. Of He atoms of 8, 15 and 25 eV on W(100), in a narrower cell of 64 atoms with the c(2×2) reconstruction, 0 of 32, 4 of 32, 9 of 32 weren't reflected, which a thin slab and a short run overstate, against 1%, 6%, 20% measured (van Gorkum and Kornelsen, Radiat. Eff. 52, 25 (1980)). That met the mark that we had set beforehand.", "depths": "Depths count down from the host's top, which is the highest atom of its own elements in the slab at rest, outside any loose molecule, and are negative above that. Bonds are judged by distance.", "first_atoms_near_the_line_of_flight_in_r²SCAN": [{"atom": "W", "depth_Å": 0.0, "off_the_line_by_Å": 1.18, "bonded_to": "9 W", "its_shortest_bond_Å": 2.49, "Bader_charge_e": -0.11}, {"atom": "W", "depth_Å": 1.5, "off_the_line_by_Å": 1.37, "bonded_to": "13 W", "its_shortest_bond_Å": 2.49, "Bader_charge_e": 0.07}, {"atom": "W", "depth_Å": 1.5, "off_the_line_by_Å": 1.96, "bonded_to": "13 W", "its_shortest_bond_Å": 2.49, "Bader_charge_e": 0.07}, {"atom": "W", "depth_Å": 3.1, "off_the_line_by_Å": 1.04, "bonded_to": "14 W", "its_shortest_bond_Å": 2.71, "Bader_charge_e": 0.02}], "outcome_in_r²SCAN": "The He is reflected, and keeps 20.98 eV (83.9% of its energy). Nothing else leaves within 136 fs. No bond is left broken or new.", "the_trajectory_in_r²SCAN": {"fs": 136, "steps": 139, "the_projectile's_greatest_depth_Å": 2.07, "its_closest_approaches_Å": {"W": 1.06}, "what_came_clear": [{"what": "He", "through": "the top", "clear_after_fs": 53, "kinetic_energy_far_away_eV": 20.98, "degrees_from_the_normal": 24, "turned_by_degrees": 156, "cost_of_the_rest_of_its_way_when_taken_out_eV": -0.01}], "greatest_kinetic_energy_of_one_of_the_slab's_atoms_eV": {"W": {"in_the_trajectory": 1.55, "from_a_head-on_collision_of_two_free_atoms": 2.09}}, "where_the_energy_is_at_the_end_eV": {"the_motion_of_all_that_left": 20.98, "the_motion_of_all_that_stayed": 1.53, "potential_energy": 2.18, "taken_up_by_friction": 0.36, "lost_by_the_total's_error": -0.05}, "some_steps": {"columns": ["fs", "the projectile's depth, Å", "its kinetic energy, eV", "its nearest atom, Å", "the slab's kinetic energy, eV", "the potential energy, eV"], "rows": [[0.4, -3.27, 24.97, "W 3.48", 0.0, 0.03], [2.2, -2.62, 24.88, "W 2.88", 0.0, 0.12], [4.1, -1.97, 24.67, "W 2.30", 0.0, 0.33], [6.0, -1.32, 23.99, "W 1.78", 0.0, 1.01], [8.0, -0.68, 20.53, "W 1.38", 0.01, 4.48], [10.1, -0.06, 18.68, "W 1.37", 0.1, 6.23], [12.3, 0.51, 18.65, "W 1.54", 0.16, 6.19], [14.5, 1.04, 15.7, "W 1.32", 0.25, 9.11], [24.7, 1.54, 15.39, "W 1.58", 1.45, 8.21], [31.7, 0.36, 3.01, "W 1.06", 2.12, 20.1], [33.1, 0.28, 10.4, "W 1.24", 2.81, 11.81], [45.1, -1.37, 19.58, "W 1.60", 2.93, 2.61], [53.3, -3.73, 20.97, "W 3.93", 2.3, 1.78], [94.0, null, null, null, 1.86, 2.11], [136.0, null, null, null, 1.53, 2.18]]}}, "the_hardest_collision": {"about": "The step with the greatest force on the projectile, before anything had left. Its potential energy counts from the slab at rest and the projectile far away, and is a single point in each method on r²SCAN's structures. ", "fs": 31.7, "depth_Å": 0.36, "nearest_atom": "W", "distance_Å": 1.06, "r²SCAN_force_eV_per_Å": 70.9, "the_projectile's_kinetic_energy_eV": 3.01, "potential_energy_eV": {"r²SCAN": 20.1, "r²SCAN+rVV10": 20.06, "PBEsol": 19.56, "RPBE": 20.64}, "the_methods'_spread": "1.08 eV, which is 4% of the impact's energy"}, "starting_structure": {"about": "36 atoms at and beneath the first contact, relaxed in r²SCAN. All places are in Cartesian Å, with x and y from the aim, and z from the host's top. The line of flight crosses x = y = 0 at z = 2.00.", "cell": [[0.0, 8.942, 0.0], [-8.942, -4.471, 0.0], [0.0, 0.0, 25.1]], "atoms": ["W -0.92 -0.75 0.00", "W 1.29 2.05 0.00", "W 1.29 -2.42 0.00", "W 3.55 -0.74 0.00", "W -3.18 2.05 0.00", "W -0.92 3.72 0.00", "W -3.18 -2.42 0.00", "W 3.55 3.73 0.00", "W 1.30 -0.43 -1.50", "W -0.93 1.73 -1.50", "W -0.93 -2.74 -1.50", "W -3.17 -0.43 -1.50", "W 3.54 1.73 -1.50", "W 1.30 4.04 -1.50", "W 3.54 -2.74 -1.50", "W -3.17 4.05 -1.50", "W -0.93 -0.48 -3.10", "W 1.30 1.79 -3.10", "W 1.30 -2.68 -3.10", "W 3.54 -0.48 -3.10", "W -3.17 1.79 -3.10", "W -0.93 3.99 -3.10", "W -3.17 -2.68 -3.10", "W 3.54 3.99 -3.10", "W 1.31 -0.46 -4.66", "W -0.92 1.77 -4.66", "W -0.92 -2.70 -4.66", "W -3.16 -0.46 -4.66", "W 3.55 1.77 -4.66", "W 1.31 4.01 -4.66", "W 3.55 -2.70 -4.66", "W -3.16 4.01 -4.66", "W -0.92 -0.46 -6.27", "W 1.31 1.78 -6.27", "W 1.31 -2.69 -6.27", "W 3.55 -0.46 -6.27"]}, "run_times": ["r²SCAN relaxation in VASP, 3 runs (64 atoms): 2,251 to 3,655 s each on 32 vCPUs (AMD EPYC).", "single points of a free atom or molecule in VASP, in several spin states (r²SCAN) (1 atoms): 33 s on 16 vCPUs (AMD EPYC).", "a leg of a r²SCAN trajectory in VASP, 2 runs (65 atoms): 1,978 to 12,504 s each on 32 vCPUs (AMD EPYC, Intel Xeon).", "single points in VASP (r²SCAN, r²SCAN+rVV10, PBEsol, RPBE), 2 runs (64 to 65 atoms): 1,061 to 1,292 s each on 32 vCPUs (AMD EPYC, Intel Xeon).", "single points of a free atom or molecule in VASP, in several spin states (r²SCAN, r²SCAN+rVV10, PBEsol, RPBE) (1 atoms): 79 s on 16 vCPUs (AMD EPYC).", "r²SCAN relaxation in VASP, after an impact (64 atoms): 2,245 s on 32 vCPUs (Intel Xeon).", "r²SCAN single point in VASP, with Bader's charges by critic2 (64 atoms): 726 s on 32 vCPUs (Intel Xeon)."]}